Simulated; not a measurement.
{"formula": "C11H6Li2N6O", "space_group": "Ima2", "property": "refractive index and optical absorption", "method": {"name": "r²SCAN+rVV10 by independent particles, moved to HSE06's gap, without excitons, local fields, phonons or spin–orbit coupling", "program": "dft", "known_error": "In our tests on 54 crystals with direct gaps over 1.2 eV, it missed the refractive index measured below the gap by 3% on average, while Abbe numbers were about a quarter too high, and absorption near the edge was often only half the measured."}, "notes": ["Local fields, which are strong in a molecule or a molecular ion, would lower the index most along its bonds, and can halve the birefringence, though they hardly changed a carbonate's.", "Coordinates of k are in the reciprocal axes of the conventional cell.", "The remaining notes are on the crystal's structure and ground state.", "The gap in r²SCAN+rVV10 is typically 20 to 30% too narrow, by our tests."], "caution": "Some of these results are doubtful; see the notes after them.", "values": {"refractive_index_at_long_wavelengths": 1.65, "electronic_permittivity": 2.71, "refractive_index_at_589_nm": 1.68, "refractive_index_at_589_nm_by_polarisation": {"along a": 1.76, "along b": 1.7, "along c": 1.56}, "birefringence_at_long_wavelengths": 0.189, "birefringence_at_589_nm": 0.207, "abbe_number": 30, "onset_of_direct_absorption_at_1_per_μm_eV": 4.27, "onset_above_band_gap_eV": 0.22, "onset_of_direct_absorption_at_10_per_μm_eV": 5.86, "direct_absorption_at_589_nm_per_μm": 0, "efficiency_of_an_ideal_solar_cell_0.5_μm_thick_by_direct_absorption_percent": 0.0}, "structure": {"cell": {"a": 7.938, "b": 11.326, "c": 14.631}, "sites": [["Li", "4b", 0.25, 0.1838, 0], ["Li", "4b", 0.25, 0.2161, 0.3062], ["C", "4b", 0.25, 0.0291, 0.8247], ["C", "4b", 0.25, 0.0209, 0.7225], ["C", "4b", 0.25, 0.5244, 0.9147], ["C", "4b", 0.25, 0.5353, 0.63], ["C", "4b", 0.25, 0.5847, 0.3754], ["C", "4b", 0.25, 0.6364, 0.6845], ["C", "4b", 0.25, 0.6293, 0.9653], ["C", "8c", 0.0977, 0.6827, 0.7156], ["C", "8c", 0.097, 0.6834, 0.9873], ["O", "4b", 0.25, 0.1244, 0.8652], ["N", "4b", 0.25, 0.0483, 0.0844], ["N", "4b", 0.25, 0.0624, 0.3727], ["N", "8c", 0.0292, 0.221, 0.2415], ["N", "8c", 0.0309, 0.2283, 0.5036], ["H", "4b", 0.25, 0.1066, 0.6893], ["H", "4b", 0.25, 0.5705, 0.4488], ["H", "8c", 0.14, 0.6368, 0.3551], ["H", "8c", 0.1407, 0.5308, 0.2007]], "relaxed_in": "r²SCAN+rVV10", "starting_structure": "a calculated one from the Materials Cloud three-dimensional crystals database, as copied in the data set Massive Atomic Diversity"}, "ground_state": {"method": "r²SCAN+rVV10", "program": "dft", "energy_above_hull_meV_per_atom": 317, "magnetic_order": "none"}, "notes_on_the_results": {"notes": ["Every transition is moved up by 0.91 eV, which makes the least direct gap 4.08 eV, as in HSE06. The band gap in HSE06 is 4.06 eV, and without phonons nothing is absorbed between the two.", "The transition across r²SCAN+rVV10's least direct gap, at the zone-boundary point k = (0, 0, 1), is forbidden or nearly so: its Kane energy 2|p|²/m is under 0.01 eV. The first transition at that point whose mean Kane energy is 1 eV or more lies 1.78 eV higher.", "Some polarisation reaches 1 per μm at 4.09 eV, but from 4.73 to 5.02 eV none does, and only at 5.11 eV do they all. By axis, it is first reached at 4.09 eV along a, 4.20 eV along b and 5.10 eV along c. In between, the strongest absorption falls back to 0.00 per μm, at 4.90 eV.", "Up to 11 eV, the mean ε₂, smoothed by 0.1 eV, has peaks of 7.3 at 6.4 eV and 4.7 at 8.4 eV.", "A weaker band lies below the main absorption, and the onset at 1 per μm may be either's.", "The onsets share the error of HSE06's gap. In our tests on crystals other than halides to which it gave 4 to 6 eV, HSE06 missed 14 measured band gaps by 0.4 eV on average, nearly always too narrow, and 28 edges of absorption by as much, either way."]}, "run_times": {"this_property": ["HSE06 single point with band energies (52 atoms, 16 k-points, bands at 3 k-points): 48 s on 32 vCPUs (AMD EPYC).", "r²SCAN+rVV10 single point with independent-particle optics (52 atoms, 32 k-points, 16-point k-mesh for the optics, 237 bands, k·p interpolation between the k-points): 39 s on 16 vCPUs (AMD EPYC).", "r²SCAN+rVV10 single point with independent-particle optics (52 atoms, 32 k-points, 1 k-point for the optics, 79 empty bands): 43 s on 16 vCPUs (AMD EPYC).", "Together these used 47 vCPU-minutes."]}}